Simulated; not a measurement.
{"formula": "ReGa3", "space_group": "P4_2/mnm", "property": "electric field gradients and quadrupole couplings", "method": {"name": "r²SCAN", "program": "dft", "known_error": "In our tests on 74 crystals, 83 quadrupole couplings of various elements lay typically 10% from the measured ones, and within 25% four times in five, though small ones can be far off."}, "notes": ["The gradients are for atoms at rest. Vzz is the tensor's principal value of largest size. A coupling is the size of eQVzz/h, for the isotope's tabulated quadrupole moment Q (Stone, IAEA, INDC(NDS)-0833, 2021). A site's number counts its element's sites in the structure's order. The gradients are calculated with harder PAW data than usual, which can change the gradients at elements other than Re by about a tenth.", "Spin–orbit coupling is left out, which can move the gradients at and beside Re. In our tests it moved some heavy elements' by next to nothing, and Bi's in Bi₂Se₃ by over half."], "caution": "Some of these results are doubtful; see the notes after them.", "values": {"sites": {"Re": {"Vzz_1e21_V_per_m2": -13.1, "asymmetry": 0.31, "Vzz_axis": "at right angles to c (towards a neighbouring Re)", "isotope": "187Re", "quadrupole_coupling_size_MHz": 615, "highest_NQR_line_MHz": 181}, "Ga1": {"Vzz_1e21_V_per_m2": -23.7, "asymmetry": 0.27, "isotope": "69Ga", "quadrupole_coupling_size_MHz": 98.1, "highest_NQR_line_MHz": 49.6}, "Ga2": {"Vzz_1e21_V_per_m2": -20.7, "asymmetry": 0.64, "isotope": "69Ga", "quadrupole_coupling_size_MHz": 85.6, "highest_NQR_line_MHz": 45.7}}}, "structure": {"cell": {"a": 6.467, "c": 7.037}, "sites": [["Re", "4f", 0.1434, 0.1434, 0], ["Ga", "4c", 0, 0.5, 0], ["Ga", "8j", 0.3334, 0.3334, 0.2562]], "relaxed_in": "r²SCAN", "starting_structure": "a calculated one from the Materials Project"}, "ground_state": {"method": "r²SCAN", "program": "dft", "energy_above_hull_meV_per_atom": 42, "magnetic_order": "none"}, "notes_on_the_results": {"notes": ["By Löwdin's projections, Re's d orbitals hold 6.23 electrons, and dxy + dx²−y² − (dxz + dyz)/2 − dz² is +0.13, with z along the axis of Vzz. These counts move charge from anions to cations, so they compare only between sites with like neighbours, and to about 0.03 electron. A positive imbalance makes Vzz more positive, but uneven p orbitals, which aren't counted, often outweigh it.", "At Ga1 and Ga2, a coarser mesh of k-points may change the gradient by up to a quarter, or by 0.04 × 10²¹ V/m² where it is small."]}, "run_times": {"this_property": ["r²SCAN single point with electric field gradients (16 atoms, 600 k-points, 800 eV cutoff): 61 s on 16 vCPUs (AMD EPYC).", "r²SCAN single point with electric field gradients (16 atoms, 320 k-points, 800 eV cutoff): 2.9 min on 4 vCPUs (AMD EPYC).", "r²SCAN single point (16 atoms, 320 k-points): 39 s on 4 vCPUs (AMD EPYC).", "Together these used 30 vCPU-minutes."]}}